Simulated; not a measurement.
{"fragment": "SiCl", "formula": "SiCl", "face": "NbSi₂(10-12)", "about": "Part of a network of reactions for the thermal atomic layer deposition of NbSi2 on itself. The slab was cut from the crystal at rev-vdW-DF2's lattice (a = 4.810, c = 6.607 Å), and is 7.6 Å thick, with its lowest 52% of atoms held and Si outermost. In rev-vdW-DF2 it had the lowest surface energy, by only 1 to 3%, of 24 endings of 6 low-index faces that aren't polar, each in its smallest cell, at chemical potentials midway between those of the film's equilibria with its two neighbouring solids. In rev-vdW-DF2's tests of this slab with Cl, CO and an adatom, a finer k-mesh than the energies' moved an energy of adsorption by up to 0.006 eV (0.5%), a wider cell (where the site was the same) by 0.01 eV (1.0%), and more held layers by 0.03 eV (2.5%), where the percentages are of those energies' mean size.", "method": "Plane-wave PAW DFT. rev-vdW-DF2 made the structures and vibrations, from starts that learned potentials proposed, and r²SCAN+rVV10, optB88-vdW and RPBE are single points on those structures. optB88-vdW is close kin to rev-vdW-DF2, so their agreement shows little, and RPBE has no dispersion, so it binds large fragments too weakly. A star marks what is adsorbed. Each fragment is alone in its cell on a clean face, where a film that grows is crowded and rough. Energies are electronic, with no zero-point energy unless they say so. The slab is Nb27Si60, with its lowest 45 atoms held, in a cell of 1.53 nm² by 22.5 Å, with a dipole correction. Its k-mesh is 2×2 shifted for structures and 3×3 shifted for energies, which are extrapolated from a Gaussian smearing of 0.2 eV. Each energy had a search for lower electronic states. rev-vdW-DF2's also tested for a magnet, and the other methods have spin only where it found one. Free molecules and solids were relaxed in rev-vdW-DF2 too, in cells and meshes of their own, and each method has one cutoff for them and the slab. Atoms count as bonded within 1.22 times the sum of their covalent radii plus 0.1 Å, and hollows of different stacking aren't told apart. Wavenumbers are with the slab held still, so by the reduced mass the stretch of a bond to one of its atoms is too low, by up to about half where that atom is much the lighter.", "search": "The learned potential PET-MAD relaxed 40 starts, which were made by docking it at random sites. It then tried 16 changes to the lowest. Another learned potential relaxed 48 more starts. DFT relaxed 2 of the proposed structures.", "known_errors": ["Against 9 binding energies of H, O and small molecules on Ru, Rh and Ir, derived from measurements, the mean absolute error was 0.33 eV (29% of the mean size) in rev-vdW-DF2, 0.49 (43%) in r²SCAN+rVV10, 0.33 (29%) in optB88-vdW and 0.29 (25%) in RPBE. In rev-vdW-DF2, all of them were too strong. RPBE's error is mostly that of NH₃ and two alkanes, which it binds too weakly or not at all. In rev-vdW-DF2, 7 differences between them of over 0.2 eV (0.61 on average) were 25% off, and 100% had the right sign. So rev-vdW-DF2 missed our pass mark (0.2 eV and 25%, with differences under 50% off and 85% right in sign). Trends between faces are barely tested. No measured case had a halogen, a precursor or a large ligand, or was on Mo or a compound.", "A random 75 early fragments were searched again, about three times as hard and from another seed. In rev-vdW-DF2 that found a state over 0.1 eV lower (3% of a mean formation energy) in 6 of them, by at most 0.8 eV. The larger ones among them had had about 50 to 65 starts on PET-MAD, where later ones have 112."], "first_starts_that_became_something_else_on_PET-MAD": {"Cl* + Si*": 8}, "formation_energy_eV": {"reaction": "SiH4(g) + HCl(g) → SiCl* + 2.5 H2(g)", "rev-vdW-DF2": -1.68, "r²SCAN+rVV10": -1.68, "optB88-vdW": -1.56, "RPBE": -1.16, "range": "0.52 eV, 34% of their mean size (0.12 eV without RPBE)", "signs": "agree"}, "in_rev-vdW-DF2": {"bonded": "Si to 2 Nb and 2 Si", "bonds_to_the_slab_Å": {"Si1–Si(s)": [2.4, 2.42], "Si1–Nb(s)": [2.66, 2.71]}, "own_bonds_Å": {"Si1–Cl2": 2.08}, "bader_charge_e": -0.3, "bader_charges_e": {"Si1": 0.43, "Cl2": -0.73}, "work_function_eV": {"clean": 4.98, "with_it": 5.07}, "d_band_centre_of_the_bonded_atoms_when_clean_eV": 0.6, "largest_move_of_a_slab_atom_Å": 0.15, "wavenumbers_cm-1": "64 70 173 205 267 517", "poses_and_their_eV_above_it_on_the_structures_mesh": [["Si to 2 Nb and 2 Si", 0.0], ["Si to 2 Nb and 2 Si", 0.03]], "structure_Å": "Si1 0.00 0.00 0.40; Cl2 -0.43 -0.12 2.44; Nb(s) -1.78 -0.59 -1.55; Nb(s) 1.21 -1.75 -1.19; Si(s) -0.95 1.97 -0.64; Si(s) 2.14 0.73 -0.41"}, "run_times": ["a search for a fragment's poses with the learned potential PET-MAD (89 atoms): 187 s on 16 vCPUs (AMD EPYC).", "relaxations with a learned potential, and not DFT (89 atoms): 7 s on one shared H100.", "rev-vdW-DF2 relaxation of a slab, 3 runs (87 to 89 atoms): 33 to 113 s each on 16 vCPUs (AMD EPYC).", "rev-vdW-DF2 single point on a slab, with a search for lower electronic states, 3 runs (87 to 89 atoms): 16 to 267 s each on 16 vCPUs (AMD EPYC).", "r²SCAN+rVV10 single point on a slab, with a search for lower electronic states, 2 runs (87 to 89 atoms): 126 to 175 s each on 16 vCPUs (AMD EPYC).", "optB88-vdW single point on a slab, with a search for lower electronic states, 2 runs (87 to 89 atoms): 36 to 47 s each on 16 vCPUs (AMD EPYC).", "RPBE single point on a slab, with a search for lower electronic states, 2 runs (87 to 89 atoms): 31 to 40 s each on 16 vCPUs (AMD EPYC).", "rev-vdW-DF2 force constants of an adsorbate by finite differences in the DFT code (89 atoms): 231 s on 16 vCPUs (AMD EPYC)."]}